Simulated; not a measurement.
{"formula": "Na3Y3ZrS8", "space_group": "R-3m", "property": "electric field gradients and quadrupole couplings", "method": {"name": "r²SCAN", "program": "dft", "known_error": "In our tests on 74 crystals, 83 quadrupole couplings of various elements lay typically 10% from the measured ones, and within 25% four times in five, though small ones can be far off."}, "notes": ["The gradients are for atoms at rest. Vzz is the tensor's principal value of largest size. A coupling is the size of eQVzz/h, for the isotope's tabulated quadrupole moment Q (Stone, IAEA, INDC(NDS)-0833, 2021). A site's number counts its element's sites in the structure's order.", "The remaining notes are on the crystal's structure and ground state.", "The gap in r²SCAN is typically 20 to 30% too narrow, by our tests."], "structure": {"cell": {"a": 7.848, "c": 19.983}, "sites": [["Na", "9d", 0.5, 0, 0.5], ["Y", "9e", 0.5, 0, 0], ["Zr", "3a", 0, 0, 0], ["S", "6c", 0, 0, 0.2571], ["S", "18h", 0.1583, 0.8417, 0.0729]], "relaxed_in": "r²SCAN", "starting_structure": "a calculated one from the Alexandria database"}, "values": {"sites": {"Na": {"Vzz_1e21_V_per_m2": -0.2, "asymmetry": 0.19, "Vzz_axis": "along c", "isotope": "23Na", "quadrupole_coupling_size_MHz": 0.515, "highest_NQR_line_MHz": 0.259}, "Y": {"Vzz_1e21_V_per_m2": 2.29, "asymmetry": 0.04}, "Zr": {"Vzz_1e21_V_per_m2": 0.82, "asymmetry": 0.0, "isotope": "91Zr", "quadrupole_coupling_size_MHz": 3.47, "highest_NQR_line_MHz": 1.04}, "S1": {"Vzz_1e21_V_per_m2": 0.61, "asymmetry": 0.0, "isotope": "33S", "quadrupole_coupling_size_MHz": 1.02, "highest_NQR_line_MHz": 0.512}, "S2": {"Vzz_1e21_V_per_m2": 0.92, "asymmetry": 0.25, "isotope": "33S", "quadrupole_coupling_size_MHz": 1.54, "highest_NQR_line_MHz": 0.776}}}, "ground_state": {"method": "r²SCAN", "program": "dft", "energy_above_hull_meV_per_atom": 0, "magnetic_order": "none"}, "run_times": {"this_property": ["r²SCAN single point with electric field gradients (15 atoms, 5×5×5 k-mesh): 15 s on 4 vCPUs (AMD EPYC)."]}}